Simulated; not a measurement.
{"formula": "Rb4Cd3SnCl12", "space_group": "Im-3m", "property": "Bader charges", "method": {"name": "r²SCAN+rVV10, with Bader's analysis of the density", "program": "our DFT code", "known_error": "In our tests on over 100 crystals, our DFT code's and VASP's mean charges of an element differed by 0.01 e in the median, and by about 0.3 e at most, in perchlorates, where our DFT code's match a calculation with all the electrons."}, "notes": ["A Bader charge is not an oxidation state: in a salt it's usually smaller, and in an alloy it also counts how the atoms share the space.", "Our own script averages the atoms' charges, and gives any maximum of the density on a bond between two like atoms of a non-metal or metalloid to those atoms.", "The values leave out spin–orbit coupling.", "The remaining notes are on the crystal's structure and ground state.", "The gap of a halide in r²SCAN+rVV10 is typically 25 to 35% too narrow, by our tests."], "structure": {"cell": {"a": 10.511}, "sites": [["Rb", "8c", 0.25, 0.25, 0.25], ["Cd", "6b", 0, 0.5, 0.5], ["Sn", "2a", 0, 0, 0], ["Cl", "12d", 0.25, 0, 0.5], ["Cl", "12e", 0.2578, 0, 0]], "relaxed_in": "r²SCAN+rVV10", "starting_structure": "a calculated one from the Alexandria database"}, "values": {"mean_charges_e": {"Rb": 0.9, "Cd": 1.22, "Sn": 1.39, "Cl": -0.72}, "mean_basin_volumes_Å3": {"Rb": 30.8, "Cd": 15.4, "Sn": 19.3, "Cl": 32.7}}, "ground_state": {"method": "r²SCAN+rVV10", "program": "our DFT code", "energy_above_hull_meV_per_atom": 35, "magnetic_order": "none"}, "run_times": {"this_property": ["Our DFT code, r²SCAN+rVV10 single point with Bader charges (20 atoms, 4×4×4 k-mesh): 40 s on 4 vCPUs (Intel Xeon)."]}}